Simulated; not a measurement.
{"formula": "Ba3Ga2Ge3", "space_group": "Cmcm", "property": "orbital make-up of the electronic states", "method": {"name": "r²SCAN, with Löwdin's projections of the states", "program": "our DFT code", "known_error": "In our tests on 61 crystals, our DFT code and VASP agreed within 0.05 eV on a centre and 1 point on a share nine times in ten, but another choice of orbitals often changes a share by 10 to 60% of itself, and typically moves a centre by 0.1 eV, or by 0.3 for an early metal's d and 0.7 for a metal's p."}, "notes": ["Our DFT code projects the states on free atoms' orbitals, made orthogonal by Löwdin's method, and our own script averages over energy, so counts and shares are approximate.", "A shell's centre is the mean energy of the middle 80% of its filled states, over all its element's atoms, and its marks are the means around their 10% and 90% points. Its count includes its share of the bonds, so a formally empty shell has one too.", "Energies are from the Fermi level, and states are counted down to −17 eV. A shell may have gaps between its marks, so its centre is a mean and needn't be a level. Weight in a distant band can pull a mark far out, and the centre too.", "Densities of states are of both spins, and are converged to about 5%, except beside narrow peaks and in dips. Those at the Fermi level are averaged over about 0.1 eV, so beside a steep edge they take in its tail.", "The rest of the states lies in shells that aren't named, such as most elements' outer s, or in no orbital, as between the atoms. Most metals' empty p shells aren't projected on, so their neighbours' counts and shares take in part of that weight.", "The empty d shell of Ba is projected on for the shares, and not for the counts.", "The d shell of Ba is wide enough to take in part of the neighbours' states, so its weight at the Fermi level can be too high.", "These states are calculated without spin–orbit coupling, which would split Ba 5p."], "values": {"filled_shells": {"Ba 5p": {"electrons_per_atom": 5.9, "centre_eV": -14.13, "lower_mark_eV": -14.5, "upper_mark_eV": -13.4}, "Ga 4s": {"electrons_per_atom": 1.2, "centre_eV": -6.69, "lower_mark_eV": -10.1, "upper_mark_eV": -3.7}, "Ga 4p": {"electrons_per_atom": 2.3, "centre_eV": -3.65, "lower_mark_eV": -10.1, "upper_mark_eV": -1.2}, "Ge 4s": {"electrons_per_atom": 1.5, "centre_eV": -8.11, "lower_mark_eV": -10.3, "upper_mark_eV": -4.0}, "Ge 4p": {"electrons_per_atom": 3.4, "centre_eV": -2.21, "lower_mark_eV": -6.5, "upper_mark_eV": -0.7}}, "states_at_the_fermi_level_per_eV_per_atom": 0.27, "mean_states_per_eV_per_atom_in_ranges_from_the_fermi_level": {"−1.5 to 0 eV": 0.43, "−0.3 to 0 eV": 0.24, "0 to 0.3 eV": 0.32, "0 to 1.5 eV": 0.53}, "shares_at_the_fermi_level_percent": {"Ba 5d": 41, "Ge 4p": 34, "Ga 4p": 11, "Ge 4s": 3, "Ga 4s": 2, "the rest": 8}, "states_at_the_fermi_level_per_eV_per_atom_of_its_element": {"Ba 5d": 0.29, "Ga 4s": 0.024, "Ga 4p": 0.12, "Ge 4s": 0.023, "Ge 4p": 0.24}}, "structure": {"cell": {"a": 4.653, "b": 12.838, "c": 15.351}, "sites": [["Ba", "4c", 0, 0.1493, 0.25], ["Ba", "8f", 0, 0.4281, 0.103], ["Ga", "8f", 0, 0.2653, 0.5979], ["Ge", "4c", 0, 0.842, 0.25], ["Ge", "8f", 0, 0.1569, 0.0443]], "relaxed_in": "r²SCAN", "starting_structure": "a calculated one from the Alexandria database"}, "ground_state": {"method": "r²SCAN", "program": "our DFT code", "energy_above_hull_meV_per_atom": 61, "magnetic_order": "none"}, "notes_on_the_results": {"notes": ["Within 1.5 eV of the Fermi level the density of states, per eV and atom and averaged over about 0.1 eV, is highest (0.88) at the upper end of that range. Within 1.5 eV of the Fermi level it is lowest (0.21) at −0.10 eV."]}, "run_times": {"this_property": ["Our DFT code, r²SCAN single point with density of states, 2 runs (16 atoms, 192 k-points, 1,125-point k-mesh for the density of states): 65 s to 2.7 min each on 16 vCPUs.", "Of these, the runs added for the analysis of the shells (methods run: r²SCAN) used 43 vCPU-minutes.", "Of these, the runs added for the analysis of the Fermi level (methods run: r²SCAN) used 17 vCPU-minutes.", "A calculation may also rest on runs that weren't added for it."]}}